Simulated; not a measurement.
{"formula": "Mg8B5N10I", "space_group": "Imma", "property": "point defect", "of": {"defect": "Li on Mg's site", "site": ["Mg", "8i", 0.2039, 0.25, 0.0252]}, "method": {"name": "r²SCAN supercell at one k-point, searched from several starting structures in PBEsol, corrected for its size, and set against HSE06's band edges", "program": "VASP 6.6.1, with our DFT code for the band edges and the permittivity, and pydefect 0.10.1 for the correction", "known_error": "Twenty-four acceptors' levels were 0.26 eV from measured ones on average, and mostly too deep, and localised holes were up to 0.8 eV too deep; formation energies were 0.5 eV off for Schottky and Frenkel pairs, nearly all in halides, and a like calculation of neutral oxygen vacancies was 0.8 eV off."}, "notes": ["I₂ and N₂ are taken as no richer than at 1000 K and 1 bar, and all else is at 0 K.", "The remaining notes are on the crystal's structure and ground state.", "The gap in r²SCAN is typically 20 to 30% too narrow, by our tests."], "caution": "Some of these results are doubtful; see the notes after them.", "values": {"host_band_gap_eV": 3.93, "stable_charges": [0, -1], "further_charges_may_be_stable": true, "transition_levels": [{"charges": "0/-1", "above_valence_band_eV": 1.14, "below_conduction_band_eV": 2.79, "kind": "hole localised at the defect"}], "formation_energy_with_fermi_level_at_valence_band_top_eV": {"0": 2.82, "-1": 3.96}, "formation_energy_with_fermi_level_in_mid_gap_eV": 1.99, "growth_for_these_energies": {"favours_the_defect": "most", "chemical_potentials_from_elements_at_0_K_eV": {"Li": -1.36, "Mg": -0.85}, "in_equilibrium_with": ["the phases into which the crystal would decompose, in its place", "N₂ gas at 1000 K and 1 bar", "solid MgI₂ from the Materials Project", "solid Mg₃N₂ from the Materials Project", "solid LiI from the Materials Project"]}, "unpaired_electrons": {"0": 1, "-1": 0}, "capture_of_a_carrier": {"charge_before": 0, "captures": "electron", "zero_phonon_line_eV": 2.79, "relaxation_energy_eV": 0.71, "mean_phonon_energy_meV": 78, "huang_rhys_factor": 9.1, "classical_barrier_to_nonradiative_capture_eV": 1.52, "emission_peak_if_radiative_eV": 2.08, "emission_width_at_300_K_eV": 0.58}}, "structure": {"cell": {"a": 9.347, "b": 13.526, "c": 11.18}, "sites": [["Mg", "8f", 0.2487, 0, 0], ["Mg", "8g", 0.25, 0.0657, 0.25], ["Mg", "8g", 0.25, 0.6452, 0.25], ["Mg", "8i", 0.2039, 0.25, 0.0252], ["B", "4e", 0, 0.25, 0.8463], ["B", "8h", 0, 0.0443, 0.6481], ["B", "8h", 0, 0.1138, 0.0994], ["N", "8i", 0.1425, 0.25, 0.8492], ["N", "16j", 0.1424, 0.0432, 0.65], ["N", "16j", 0.1431, 0.1152, 0.0972], ["I", "4e", 0, 0.25, 0.4031]], "relaxed_in": "r²SCAN", "starting_structure": "a measured one from the Crystallography Open Database"}, "ground_state": {"method": "r²SCAN", "program": "our DFT code", "energy_above_hull_meV_per_atom": 13, "magnetic_order": "none"}, "notes_on_the_results": {"notes": ["Charges from +1 to −1 were calculated, in a supercell of 96 atoms whose images lie 9.9 Å apart. There, at one mean-value k-point, away from Γ, VASP relaxed ten defect structures with PBEsol, and then, with r²SCAN, the best at each charge that the defect held. A relaxation stops, often at its first step in the second functional, once it is predicted to gain under 4 meV more in the first or 8 meV in the second, and that gain is counted. One that runs out of steps may have up to 50 meV left. The size correction (after Kumagai and Oba) uses a static permittivity of 5.2 to 7.2 by axis. Of three sites it is on the one that is lowest at a charge of −1, by 0.47 and 0.53 eV in PBEsol. Its other charges were started only there, and on another site its levels may differ. Of the four sites that Mg has, only three were calculated.", "Aligned by the mean electrostatic potential, HSE06's valence-band top lies 0.57 eV below r²SCAN's, and its conduction-band bottom 0.19 eV above r²SCAN's, whose gap is 3.17 eV with the supercell's settings. These values leave out spin–orbit coupling, which hardly changes the ground state's gap. Unless it is said below, a deep level stays put while those edges move, so its depth changes by that edge's shift.", "At the level (0/−1) the hole is localised on and around one N (one with 1 B, 1 Li and 2 Mg neighbours). Its energy is taken from the orbital that it empties, in the distorted cell with that orbital filled, since r²SCAN would spread it out, and moves with the valence-band top from r²SCAN to HSE06. It isn't known whether the defect can turn positive, since no starting structure put a second hole into the first one's distortion.", "At a charge of −1, it has 3 N at 2.06 to 2.12 Å, where Mg had 3 N at 2.06 Å and 1 I at 2.88 Å (of which 1 I is now 3.08 Å away). At a charge of 0 the defect has the localised hole. 45% of its orbital is on one N, with 30% in all on two more N nearby. The first N's bond to B, of 1.32 Å, lengthens by 0.01 Å, its 2 bonds to Mg, of 2.04 to 2.08 Å, lengthen by 0.06 Å, and its bond to Li, of 2.12 Å, lengthens by 0.33 Å.", "These energies put the crystal 13 meV per atom above its competing phases of other formulas, which is within the functional's error, so it is taken as level with them, which narrows the chemical potentials' range or fixes them.", "At a charge of 0 the defect can capture an electron from the conduction-band bottom, which frees 2.79 eV. The atoms then move, by 2.1 amu^½ Å in mass-weighted distance, and give 0.71 eV to phonons, so the emission peaks at 2.08 eV. Of that relaxation, 0.23 eV is the correction for the cell's size, mostly for the ions' polarisation beyond it. The motion and its forces are only those within the cell. By the forces that set off that motion, the phonons' mean energy is 78 meV, and so the Huang–Rhys factor is 9.1. That makes the band 0.55 eV wide at half its height in the cold, and 0.58 eV at 300 K. The two states' parabolas cross 1.5 eV up, which is the classical barrier to capture without light. Any error in HSE06's gap passes into these energies. Stiff modes rule the phonons' mean energy, so the Huang–Rhys factor is a lower bound. In our tests in GaN, this method's emission peaks were 0.15 to 0.9 eV too low.", "By this method a hole also traps itself in the perfect crystal, by 0.33 eV, so no more than the rest of its depth binds it to the defect.", "Only the nearest neighbours are listed, so longer bonds may be left out. HSE06 often makes so wide a gap too narrow, by a few tenths of an eV or, in the widest, by over 2 eV, so levels may lie further from one edge or both than is given, and one just inside the true gap may be missed. The edges' error also passes into the formation energies of charged states, and of those with a shallow or localised carrier."]}, "run_times": {"this_property": ["Our DFT code, HSE06 single point (48 atoms, 2×2×2 k-mesh): 2.1 min on 16 vCPUs (Intel Xeon).", "Our DFT code, r²SCAN single point with band energies (48 atoms, 3×3×3 k-mesh, bands at 4 k-points): 8 s on 16 vCPUs (AMD EPYC).", "Our DFT code, r²SCAN DFPT Γ-point phonons, permittivity and Born charges with their ground state (48 atoms, 16 k-points, further k-points of its own for the field's response): 1.8 min on 16 vCPUs (AMD EPYC).", "pydefect, finite-size charge corrections, 18 runs: 2 to 8 s each on 4 vCPUs, summing to 65 s.", "Its runs, timed or not, include those on the perfect crystal, and any on an element, but not those behind its hull of competing phases."]}}